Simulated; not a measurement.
{"formula": "C13H10ClFO3S2", "space_group": "P-1", "property": "electric field gradients and quadrupole couplings", "method": {"name": "r²SCAN+rVV10", "program": "dft", "known_error": "In our tests on 74 crystals, 83 quadrupole couplings of various elements lay typically 10% from the measured ones, and within 25% four times in five, though small ones can be far off."}, "notes": ["The gradients are for atoms at rest. Vzz is the tensor's principal value of largest size. A coupling is the size of eQVzz/h, for the isotope's tabulated quadrupole moment Q (Stone, IAEA, INDC(NDS)-0833, 2021). A site's number counts its element's sites in the structure's order.", "Our tests had no ²H. Where water or a CH₃, NH₃ or NH₄ group turns, a measured coupling is an average, and can be far smaller.", "The remaining notes are on the crystal's structure and ground state.", "In a crystal of molecules, the gap in r²SCAN+rVV10 was typically 35 to 45% narrower than by G₀W₀ in our tests."], "caution": "Some of these results are doubtful; see the notes after them.", "structure": {"cell": {"a": 7.49, "b": 9.217, "c": 9.953, "alpha": 87.32, "beta": 81.94, "gamma": 72.06}, "sites": [["C", "2i", 0.0243, 0.0502, 0.1745], ["C", "2i", 0.068, 0.7179, 0.0116], ["C", "2i", 0.0636, 0.4456, 0.7856], ["C", "2i", 0.1226, 0.2111, 0.0036], ["C", "2i", 0.1657, 0.878, 0.8397], ["C", "2i", 0.1674, 0.0931, 0.0987], ["C", "2i", 0.2099, 0.3336, 0.351], ["C", "2i", 0.2127, 0.7612, 0.9326], ["C", "2i", 0.2242, 0.2029, 0.4525], ["C", "2i", 0.2407, 0.358, 0.8111], ["C", "2i", 0.2805, 0.2521, 0.9226], ["C", "2i", 0.3291, 0.7332, 0.4363], ["C", "2i", 0.4099, 0.3794, 0.7236], ["H", "2i", 0.1442, 0.2426, 0.5513], ["H", "2i", 0.1717, 0.1158, 0.4161], ["H", "2i", 0.2674, 0.4192, 0.3841], ["H", "2i", 0.2356, 0.6918, 0.3844], ["H", "2i", 0.2834, 0.2917, 0.2511], ["H", "2i", 0.3146, 0.0332, 0.1081], ["H", "2i", 0.2562, 0.8468, 0.4762], ["H", "2i", 0.3597, 0.7087, 0.946], ["H", "2i", 0.3715, 0.1504, 0.4682], ["H", "2i", 0.3816, 0.6547, 0.5173], ["O", "2i", 0.4438, 0.198, 0.9507], ["O", "2i", 0.4457, 0.4994, 0.7089], ["O", "2i", 0.5137, 0.2514, 0.659], ["S", "2i", 0.0415, 0.584, 0.6587], ["S", "2i", 0.1445, 0.5716, 0.1274], ["Cl", "2i", 0.337, 0.9404, 0.7439], ["F", "2i", 0.0662, 0.9356, 0.2643]], "relaxed_in": "r²SCAN+rVV10", "starting_structure": "a measured one from the Crystallography Open Database"}, "values": {"sites": {"C1": {"Vzz_1e21_V_per_m2": 3.94, "asymmetry": 0.96}, "C2": {"Vzz_1e21_V_per_m2": -2.37, "asymmetry": 0.05}, "C3": {"Vzz_1e21_V_per_m2": -2.19, "asymmetry": 0.41}, "C4": {"Vzz_1e21_V_per_m2": 1.96, "asymmetry": 0.17}, "C5": {"Vzz_1e21_V_per_m2": -3.02, "asymmetry": 0.81}, "C6": {"Vzz_1e21_V_per_m2": 2.72, "asymmetry": 0.33}, "C7": {"Vzz_1e21_V_per_m2": 3.06, "asymmetry": 0.31}, "C8": {"Vzz_1e21_V_per_m2": 2.36, "asymmetry": 0.47}, "C9": {"Vzz_1e21_V_per_m2": 1.15, "asymmetry": 0.05}, "C10": {"Vzz_1e21_V_per_m2": -0.56, "asymmetry": 0.66}, "C11": {"Vzz_1e21_V_per_m2": 3.73, "asymmetry": 0.11}, "C12": {"Vzz_1e21_V_per_m2": 5.04, "asymmetry": 0.05}, "C13": {"Vzz_1e21_V_per_m2": 3.25, "asymmetry": 0.94}, "H1": {"Vzz_1e21_V_per_m2": 2.79, "asymmetry": 0.03, "isotope": "2H", "quadrupole_coupling_size_MHz": 0.193, "highest_NQR_line_MHz": 0.146}, "H2": {"Vzz_1e21_V_per_m2": 2.79, "asymmetry": 0.04, "isotope": "2H", "quadrupole_coupling_size_MHz": 0.193, "highest_NQR_line_MHz": 0.147}, "H3": {"Vzz_1e21_V_per_m2": 2.71, "asymmetry": 0.04, "isotope": "2H", "quadrupole_coupling_size_MHz": 0.187, "highest_NQR_line_MHz": 0.142}, "H4": {"Vzz_1e21_V_per_m2": 2.76, "asymmetry": 0.09, "isotope": "2H", "quadrupole_coupling_size_MHz": 0.191, "highest_NQR_line_MHz": 0.148}, "H5": {"Vzz_1e21_V_per_m2": 2.7, "asymmetry": 0.03, "isotope": "2H", "quadrupole_coupling_size_MHz": 0.186, "highest_NQR_line_MHz": 0.141}, "H6": {"Vzz_1e21_V_per_m2": 2.73, "asymmetry": 0.05, "isotope": "2H", "quadrupole_coupling_size_MHz": 0.188, "highest_NQR_line_MHz": 0.143}, "H7": {"Vzz_1e21_V_per_m2": 2.82, "asymmetry": 0.09, "isotope": "2H", "quadrupole_coupling_size_MHz": 0.195, "highest_NQR_line_MHz": 0.151}, "H8": {"Vzz_1e21_V_per_m2": 2.79, "asymmetry": 0.11, "isotope": "2H", "quadrupole_coupling_size_MHz": 0.193, "highest_NQR_line_MHz": 0.15}, "H9": {"Vzz_1e21_V_per_m2": 2.83, "asymmetry": 0.03, "isotope": "2H", "quadrupole_coupling_size_MHz": 0.196, "highest_NQR_line_MHz": 0.148}, "H10": {"Vzz_1e21_V_per_m2": 2.66, "asymmetry": 0.1, "isotope": "2H", "quadrupole_coupling_size_MHz": 0.184, "highest_NQR_line_MHz": 0.142}, "O1": {"Vzz_1e21_V_per_m2": -16.3, "asymmetry": 0.09, "isotope": "17O", "quadrupole_coupling_size_MHz": 10.1, "highest_NQR_line_MHz": 3.02}, "O2": {"Vzz_1e21_V_per_m2": -14.9, "asymmetry": 0.06, "isotope": "17O", "quadrupole_coupling_size_MHz": 9.25, "highest_NQR_line_MHz": 2.77}, "O3": {"Vzz_1e21_V_per_m2": 15.4, "asymmetry": 0.37, "isotope": "17O", "quadrupole_coupling_size_MHz": 9.54, "highest_NQR_line_MHz": 2.79}, "S1": {"Vzz_1e21_V_per_m2": -21.2, "asymmetry": 0.91, "isotope": "33S", "quadrupole_coupling_size_MHz": 35.6, "highest_NQR_line_MHz": 20.1}, "S2": {"Vzz_1e21_V_per_m2": 18.8, "asymmetry": 0.89, "isotope": "33S", "quadrupole_coupling_size_MHz": 31.5, "highest_NQR_line_MHz": 17.7}, "Cl": {"Vzz_1e21_V_per_m2": 36.5, "asymmetry": 0.15, "Vzz_axis": "towards a neighbouring C", "isotope": "35Cl", "quadrupole_coupling_size_MHz": 72.1, "highest_NQR_line_MHz": 36.2}, "F": {"Vzz_1e21_V_per_m2": 27.6, "asymmetry": 0.2}}}, "ground_state": {"method": "r²SCAN+rVV10", "program": "dft", "energy_above_hull_meV_per_atom": 258, "magnetic_order": "none"}, "notes_on_the_results": {"notes": ["By Löwdin's projections, Cl's p orbital along the axis of Vzz holds 1.25 electrons, and the two across it 1.93 each on average. These counts move charge from anions to cations, so they compare only between sites with like neighbours, and to about 0.03 electron. In our tests such counts followed large changes of a gradient, but not always those of about 10%.", "Where the asymmetry is near 1, Vzz's sign and axis say little.", "The remaining notes are on the crystal's structure and ground state.", "Its volume ends 7% smaller than in the measured structure from which it began. The calculation leaves out thermal and zero-point expansion."]}, "run_times": {"this_property": ["r²SCAN+rVV10 single point with electric field gradients (60 atoms, 60 k-points): 54 s on 16 vCPUs (Intel Xeon).", "r²SCAN+rVV10 single point (60 atoms, 60 k-points): 35 s on 16 vCPUs (AMD EPYC).", "Together these used 24 vCPU-minutes."]}}